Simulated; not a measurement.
{"formula": "ZnFeGaO4", "space_group": "Imma", "property": "lattice thermal conductivity", "of": {"temperature_K": 600}, "method": {"name": "the phonons' Boltzmann equation with three-phonon, four-phonon and isotope scattering but none by spins, and wave-like tunnelling between branches, on forces from r²SCAN+U", "program": "The DFT code, phono3py 4.13 and FourPhonon 1.3, with our own scripts for the force constants", "known_error": "In our test of r²SCAN near 300 K on 44 crystals that are bonded in three dimensions, it lay typically 13% above single crystals' measured values and 50% above polycrystals', and one in ten was off by a factor of 2. None of those was a metal or a magnet, or held hydrogen."}, "notes": ["The crystal is taken as perfectly ordered, and any mixing of its elements on one kind of site, as in a solid solution, would usually lower the conductivity, and greatly if their masses differ widely.", "The conductivity is a mean over directions, for the perfect lattice as it is at 0 K, whether or not that survives to this temperature.", "The force constants were fitted to the forces in 50 randomly displaced supercells, with Born charges found by perturbation theory with PBEsol+U, on the crystal as relaxed in that, with a U of 3.5 eV on Fe.", "The forces are those of the antiferromagnetic state that was calculated, at 0 K. Heat that the spins carry is left out, and so is their scattering of phonons. That scattering would lower the lattice's part, above all where the spins are disordered. In our test at 300 K, MnF₂, MnO and MnTe, and NiO and Fe₂O₃ with a U, came out at 0.7 to 1.4 times their measured conductivities, but Cr₂O₃ at 3.4 times.", "The strongest bonds set the cubic forces' share, which says little of a loosely held atom.", "The carriers' medians are weighted by the heat that each mode carries, and that of the free path needn't be the product of the other two. These medians follow whichever modes still carry the heat, so more scattering can raise them.", "Branches are counted from the lowest at each wavevector.", "The phonons' mesh has 490 wavevectors, and a listed mode's share of the heat is that of all its equivalent wavevectors together. The modes nearest Γ also stand for the longer waves that the mesh misses, so their shares, and those of the lowest frequencies, depend on the mesh.", "Tunnelling between branches is in the conductivity, and is left out of the shares of the heat and of the medians.", "An element's sites are numbered in the order in which the structure lists them.", "The heat capacity and the diffusivity too are the vibrations' alone.", "Wavevectors q are in the reciprocal axes of the conventional cell.", "The remaining notes are on the crystal's structure and ground state.", "In our tests on oxides, the gap in r²SCAN with a U missed measured ones by 0.5 eV on average, and was about as often too wide as too narrow.", "r²SCAN+U can choose the wrong magnetic order, or give one to a crystal that really has none."], "values": {"conductivity_W_per_m_K": 9.1, "conductivity_by_axis_W_per_m_K": {"a": 9.1, "b": 9.0, "c": 9.3}, "isotopically_pure_conductivity_W_per_m_K": 9.2, "conductivity_in_100_nm_grains_W_per_m_K": 5.4, "conductivity_by_axis_within_one_100_nm_grain_W_per_m_K": {"a": 5.5, "b": 5.4, "c": 5.4}, "frequency_below_which_heat_is_carried_in_100_nm_grains_cm-1": {"50%": 88, "90%": 242}, "percent_of_heat_by_the_lowest_three_branches_in_100_nm_grains": 77, "lattice_thermal_diffusivity_mm2_per_s": 2.5, "isochoric_heat_capacity_MJ_per_m3_K": 3.65, "heat_carriers": {"median_free_path_nm": 70, "median_speed_km_per_s": 3.6, "median_lifetime_ps": 13, "percent_of_heat_capacity_that_carries_half_the_heat": 0.37}, "frequency_below_which_heat_is_carried_cm-1": {"50%": 67, "90%": 183}, "percent_of_heat_by_frequency_cm-1": {"0 to 50": 29, "50 to 100": 49, "100 to 150": 10, "150 to 200": 3, "200 to 250": 3, "250 to 300": 2, "over 300": 3}, "percent_of_heat_by_branch": {"1": 25, "2": 37, "3": 24, "4": 1, "5": 1, "6": 1, "7 to 42": 11}, "modes_that_carry_the_most_heat": [{"branch": 3, "at": "q = (1/7, 0, 0)", "equivalent_wavevectors": 2, "frequency_cm-1": 59, "speed_km_per_s": 7.2, "lifetime_ps": 31, "percent_of_heat": 4.0}, {"branch": 2, "at": "q = (0, 1/7, 0)", "equivalent_wavevectors": 2, "frequency_cm-1": 33, "speed_km_per_s": 4.1, "lifetime_ps": 92, "percent_of_heat": 3.9}, {"branch": 2, "at": "q = (1/7, 0, 0)", "equivalent_wavevectors": 2, "frequency_cm-1": 35, "speed_km_per_s": 4.2, "lifetime_ps": 75, "percent_of_heat": 3.4}, {"branch": 3, "at": "q = (0, 1/7, 0)", "equivalent_wavevectors": 2, "frequency_cm-1": 58, "speed_km_per_s": 7.0, "lifetime_ps": 27, "percent_of_heat": 3.4}, {"branch": 1, "at": "q = (0, 0, 1/5)", "equivalent_wavevectors": 2, "frequency_cm-1": 33, "speed_km_per_s": 4.1, "lifetime_ps": 82, "percent_of_heat": 3.3}, {"branch": 3, "at": "q = (0, 0, 1/5)", "equivalent_wavevectors": 2, "frequency_cm-1": 54, "speed_km_per_s": 6.7, "lifetime_ps": 30, "percent_of_heat": 3.3}, {"branch": 2, "at": "q = (1/7, 1/7, 1/5)", "equivalent_wavevectors": 8, "frequency_cm-1": 58, "speed_km_per_s": 4.0, "lifetime_ps": 26, "percent_of_heat": 3.1}, {"branch": 2, "at": "q = (0, 0, 1/5)", "equivalent_wavevectors": 2, "frequency_cm-1": 34, "speed_km_per_s": 4.1, "lifetime_ps": 72, "percent_of_heat": 3.0}], "heat_capacity_weighted_anharmonic_linewidth_percent_of_frequency": 3.9, "cubic_forces_at_classical_thermal_displacements_percent_of_harmonic": 22, "four_phonon_percent_of_heat_carrying_phonons_scattering": 8, "tunnelling_percent_of_conductivity": 7}, "structure": {"cell": {"a": 5.922, "b": 5.934, "c": 8.411}, "sites": [["Zn", "4e", 0, 0.25, 0.6242], ["Fe", "4a", 0, 0, 0], ["Ga", "4c", 0.25, 0.25, 0.25], ["O", "8h", 0, 0.0244, 0.2414], ["O", "8i", 0.2315, 0.25, 0.0135]], "relaxed_in": "r²SCAN+U (U = 2.5 eV on Fe)", "starting_structure": "a calculated one from the Materials Project"}, "ground_state": {"method": "r²SCAN+U", "program": "dft", "energy_above_hull_meV_per_atom": 7, "magnetic_order": "antiferromagnetic"}, "notes_on_the_results": {"notes": ["The conductivity would be 9% higher without four-phonon scattering, and unchanged in the relaxation-time approximation.", "Our own correction for the longest sound waves, which phono3py's mesh samples poorly, gives 18% of the conductivity.", "The grains' walls are taken to scatter every phonon. The conductivity in grains includes 0.65 W/(m K) of tunnelling, which was calculated again with the walls' scattering added to the modes' widths. The values by axis within one grain include tunnelling.", "Tunnelling isn't calculated again for the mean values without four-phonon scattering and with one isotope of each element, but is held at 0.64 W/(m K).", "By the fitted force constants, the lowest optical mode at Γ is 126 cm⁻¹, with 69% of its kinetic energy on Fe and 24% on Ga; and the lowest mode of the waves that double the cell, at q = (1/2, 0, 1/2), is 91 cm⁻¹, with 37% of its kinetic energy on Fe, 22% on Zn, 21% on Ga and 20% on O (11% on O2). A mode can be low because its atoms are heavy, so these shares needn't show which atom is held most loosely.", "A separate calculation of its harmonic spectrum, by frozen waves, found no imaginary mode at its own wavevectors."]}, "run_times": {"this_property": ["Drawing of randomly displaced supercells: 3 s on 4 vCPUs (AMD EPYC).", "r²SCAN+U single point, 54 runs (spin-polarised): from 13 s (112 atoms, 2 k-points) to 58 s (140 atoms, 6 k-points) on 16 vCPUs, summing to 27 min.", "PBEsol+U single point (28 atoms, 36 k-points, spin-polarised): 17 s on 4 vCPUs (AMD EPYC).", "PBEsol+U single point (28 atoms, 150 k-points, spin-polarised): 15 s on 16 vCPUs (AMD EPYC).", "PBEsol+U relaxation (28 atoms, 36 k-points, spin-polarised, 4 steps): 8 s on 16 vCPUs (AMD EPYC).", "PBEsol+U single point with band energies, 2 runs (28 atoms, 150 k-points, spin-polarised): 16 s (bands at 8 k-points) and 26 s (bands at 73 k-points) on 16 vCPUs (AMD EPYC).", "PBEsol+U DFPT permittivity and Born charges with their ground state (28 atoms, 72 k-points, further k-points of its own for the field's response, spin-polarised): 72 s on 16 vCPUs (AMD EPYC).", "phono3py and FourPhonon, phonon Boltzmann transport with three-phonon scattering and randomly sampled four-phonon processes, after a fit of force constants to given forces (14 atoms, 490 three-phonon q-points): 4.9 min on 16 vCPUs (AMD EPYC).", "Together these used 9.2 vCPU-hours."]}}